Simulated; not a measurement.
{"formula": "AgZnInTe3", "space_group": "Cm", "property": "point defect", "of": {"defect": "Zn vacancy"}, "method": {"name": "HSE06 supercell at one k-point, with the atoms held where r²SCAN+rVV10 left them after a search in PBEsol, and corrected for its size", "program": "VASP 6.6.1, with our DFT code for the band gap and the permittivities, and pydefect 0.10.1 for the correction", "known_error": "This sort of defect wasn't checked systematically, but donors' levels deeper than 0.1 eV were 0.3 eV from measured ones on average, and anion vacancies' 0.5 eV."}, "notes": ["Charges from +2 to −2 were calculated, in a supercell of 48 atoms whose images lie 10.9 Å apart. There, at one mean-value k-point, away from Γ, VASP relaxed 26 defect structures with PBEsol, and then, with r²SCAN+rVV10, the best at each charge that the defect held. A relaxation stops, often at its first step in the second functional, once it is predicted to gain under 4 meV more in the first or 8 meV in the second, and that gain is counted. One that runs out of steps may have up to 50 meV left. The size correction (after Kumagai and Oba) uses a static permittivity of 11.3 to 12.0 by axis.", "The remaining notes are on the crystal's structure and ground state.", "r²SCAN+rVV10 puts Cu's and Ag's filled d levels too high, so such a compound's gap is typically 0.6 to 1.1 eV too narrow, and can close.", "With spin–orbit coupling a gap in r²SCAN+rVV10 is usually too narrow, so it needn't be nearer the real one than the gap without."], "caution": "Some of these results are doubtful; see the notes after them.", "structure": {"cell": {"a": 14.823, "b": 4.45, "c": 6.367, "beta": 115.52}, "sites": [["Ag", "2a", 0, 0, 0], ["Zn", "2a", 0.3389, 0, 0.3382], ["In", "2a", 0.6688, 0, 0.6552], ["Te", "2a", 0.1746, 0, 0.9364], ["Te", "2a", 0.4945, 0, 0.2489], ["Te", "2a", 0.8377, 0, 0.5656]], "relaxed_in": "r²SCAN+rVV10", "starting_structure": "a calculated one, made by putting other elements into a structure from the Materials Project or the Crystallography Open Database and relaxing it with the learned potential PET-OMat"}, "values": {"stable_charges": null, "transition_levels": null}, "ground_state": {"method": "r²SCAN+rVV10", "program": "our DFT code", "energy_above_hull_meV_per_atom": 14, "magnetic_order": "none"}, "notes_on_the_results": {"notes": ["VASP then ran HSE06 on three of the defect's structures and on the perfect cell, with the atoms held. Those are the states that were stable in r²SCAN or might become so, and the hybrid hasn't tested any other charge. The valence-band top is the perfect cell's highest level, moved by r²SCAN's step from its k-point to the true top, and the gap of 1.0 eV is HSE06's by our DFT code. These values leave out spin–orbit coupling, which narrows the ground state's gap by 0.12 eV.", "Its levels in HSE06 aren't settled, since not every run finished soundly.", "Counting from the valence-band top, the study from r²SCAN+rVV10's energies, in the same gap, has (0/−1) not settled; (−1/−2) at 0.31 eV.", "These further numbers aren't settled. By HSE06's own states, at −1 and −2, (−1/−2) lies 0.23 eV above the valence-band top."]}, "run_times": {"this_property": ["Our DFT code, r²SCAN single point, 2 runs (6 atoms): 9 s (48 k-points) and 20 s (192 k-points) on 4 vCPUs (AMD EPYC).", "Our DFT code, r²SCAN single point with band energies (6 atoms, 135 k-points, bands at 164 k-points): 15 s on 16 vCPUs (AMD EPYC).", "Our DFT code, r²SCAN single point with band energies, 2 runs (6 atoms, 135 k-points): 21 s (bands at 16 k-points) and 30 s (bands at 4 k-points) on 4 vCPUs (AMD EPYC).", "Our DFT code, HSE06 single point with band energies (6 atoms, 72 k-points, bands at 1 k-point): 72 s on 16 vCPUs (AMD EPYC).", "Our DFT code, HSE06 single point (6 atoms, 72 k-points): 63 s on 16 vCPUs (AMD EPYC).", "Our DFT code, r²SCAN DFPT Γ-point phonons, permittivity and Born charges with their ground state (6 atoms, 192 k-points, further k-points of its own for the field's response): 1.7 min on 16 vCPUs (AMD EPYC).", "pydefect, finite-size charge corrections, 30 runs: 2 to 3 s each on 4 vCPUs, summing to 69 s.", "Its runs, timed or not, include those on the perfect crystal, and the semilocal search for the defect's structures."]}}